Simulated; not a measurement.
{"title": "Diffusion of Ta through RuTi, by Ru vacancies", "series": ["Guests in RuTi, on the Ru site", "Ta in intermetallic compounds, on a host atom's site"], "method": "Plane-wave PAW DFT in our DFT code, in a neutral periodic cell of the ideal crystal, of fixed size, at 0 K, with no zero-point energy or spin–orbit coupling. The learned potential PET-OMat-S 1.0 proposed starting structures, and gives none of the values. r²SCAN relaxed them with quicker settings: a 2×2×2 k-mesh, a smearing of 0.2 eV, coarser grids, larger cores for a host's late metals, and plane waves that fade out around 390 eV. r²SCAN's energies are single points at those structures, on a 5×5×5 mesh (interpolated from a coarser one) with that cutoff at 450 eV and a search for lower electronic and magnetic states, and are extrapolated from a smearing of 0.1 eV to none. PBEsol, RPBE and optB86b-vdW gave single points on the coarse mesh, with spin only where r²SCAN has moments and with those structures stretched to each one's own lattice, and take r²SCAN's correction for the mesh. Tantalum has 13 valence electrons.", "search": "The potential found 8 forms and tried 45 paths between them. r²SCAN then made 12 relaxations, screened the saddles that could matter by single points, and made 7 climbing-image elastic bands, from bent starts. No saddle's vibrations were calculated. The search allows one vacancy, within 5.6 Å of the guest, and at most one host atom on a wrong site, so it leaves out clusters of vacancies. This is diffusion through the perfect lattice, while in a real film grain boundaries are often much faster.", "definitions": "The migration barrier is the highest saddle of the lowest path found on which the guest can travel without end, over the defect's lowest form. The pair has to travel as a whole, so the vacancy must also get round the guest, or leave it and come back. A binding energy is positive where the two attract. The activation energies are the highest saddle over the lone guest on its site, with and without the cost of making the vacancy, and hold at low temperature while few guests are paired. But where a vacancy costs less than the binding energy, most guests on these sites are paired in equilibrium, so the one with equilibrium vacancies counts from the pair, and equals the migration barrier. Clusters aren't allowed for. A guest that prefers another sort of site has to pay that difference too. A removed host atom goes to a reservoir at either of two limits. Each is where the host meets that pure element (hexagonal close-packed Ru; hexagonal close-packed Ti) or, if that comes first, where the other element's vacancies cost nothing. Each method has its own limits, which are named as in r²SCAN. These are outer bounds, which ignore antisites, the host's other compounds and any that the guest would form. A relaxation volume is by how much the defect would swell a free crystal, and directions are on the conventional cell's three axes.", "known_errors": "Against measurements, the main method's activation energies with equilibrium vacancies, taken at a pure element's chemical potential or midway between the two and not at these records' narrower limits, were 51% off on average (2.25 eV, and at worst 101% too high, for Mo in MoSi₂) for 10 cases in TiC, ZrC, NbC, NiAl, MoSi₂, TiSi₂, CoSi₂ and TiN, and 9 were too high. That misses our mark for the values. The other functionals erred alike. The cell's size and the search's limits explain a part. The rest, which wasn't tested, is probably that real samples are off stoichiometry, and diffuse by clusters of defects or along boundaries. So diffusion in a real film may be many decades faster. The barrier wasn't checked apart from the other terms. In tests, a final mesh 1.6 times as dense moved 9 barriers by 0.01 eV on average (0.4% of their size, and 0.03 eV at most), and 21 vacancies' formation energies by 0.03 eV on average (1.4% of their size, and 0.13 eV at most). Cells of twice the size moved 14 barriers by 0.09 eV on average (3.0% of their size, and 0.39 eV at most), and 12 vacancies' formation energies by 0.07 eV on average (2.3% of their size, and 0.29 eV at most). VASP in our DFT code's place moved 7 barriers by 0.01 eV on average (0.3% of their size, and 0.02 eV at most), and 4 vacancies' formation energies by 0.01 eV on average (0.3% of their size, and 0.02 eV at most). The search can miss a lower path or form. Of 53 routes that a test searched again, twice as hard and with other potentials, 4 ended with a saddle or a resting form over 0.1 eV lower, and 2 with one that much higher, by up to 23% of the barrier. Binding energies are less sure in proportion. The denser mesh moved 7 of them by 0.03 eV on average (9% of their size, and 0.06 eV at most), and the larger cells moved 10 by 0.04 eV (10%, and 0.14 eV at most).", "doubts": ["Some of these results are doubtful; see the notes after them."], "host": {"name": "RuTi", "structure": "CsCl type", "space_group": "Pm-3m (221)", "r²SCAN lattice constants, Å": [3.066, 3.066, 3.066], "r²SCAN bulk modulus, GPa": 229, "supercell": "108 sites, at least 13.01 Å from their images", "formation energy, eV per atom": {"r²SCAN": -0.85, "PBEsol": -0.75, "RPBE": -0.74, "optB86b-vdW": -0.76}, "r²SCAN mean Bader charges, e": {"Ru": -1.45, "Ti": 1.45}, "r²SCAN chemical potentials, in eV from the pure elements'": {"Ru-rich": {"Ru": 0.0, "Ti": -1.7}, "Ti-rich": {"Ru": -1.7, "Ti": 0.0}}}, "values": {"migration barrier, eV": {"r²SCAN": 4.08, "PBEsol": 3.71, "RPBE": 3.63, "optB86b-vdW": 3.57}, "vacancy's formation energy, eV": {"against pure Ru": {"r²SCAN": 2.89, "PBEsol": 2.72, "RPBE": 2.51, "optB86b-vdW": 2.67}, "Ru-rich": {"r²SCAN": 2.89, "PBEsol": 2.72, "RPBE": 2.51, "optB86b-vdW": 2.67}, "Ti-rich": {"r²SCAN": 1.19, "PBEsol": 1.21, "RPBE": 1.03, "optB86b-vdW": 1.14}}, "activation energy with equilibrium vacancies, eV": {"Ru-rich": {"r²SCAN": 7.05, "PBEsol": 6.88, "RPBE": 6.4, "optB86b-vdW": 6.75}, "Ti-rich": {"r²SCAN": 5.36, "PBEsol": 5.37, "RPBE": 4.92, "optB86b-vdW": 5.23}}, "binding energy of the lowest pair, eV": {"r²SCAN": -0.08, "PBEsol": -0.45, "RPBE": -0.26, "optB86b-vdW": -0.52}, "activation energy at a fixed concentration of vacancies, eV": {"r²SCAN": 4.16, "PBEsol": 4.16, "RPBE": 3.89, "optB86b-vdW": 4.09}, "r²SCAN binding energy of a pair 5.31 Å apart, eV": -0.1, "the path's highest hop that moves the guest": {"in which": "an atom of Ti moves 2.59 Å and the guest moves 2.54 Å", "its top over the lowest pair, eV": {"r²SCAN": 2.18, "PBEsol": 1.88, "RPBE": 1.88, "optB86b-vdW": 1.86}}, "directions": "That barrier is for travel in all three dimensions.", "agreement": "r²SCAN, PBEsol, RPBE and optB86b-vdW put the migration barrier from 3.57 to 4.08 eV, a spread of 13% of r²SCAN's value."}, "rates": {"about": "Each is log₁₀ of a rate in s⁻¹, as ν exp(−E/kT) with that functional's energy. ν is 4.4 THz, the frequency in a sine-shaped well of the limiting hop's r²SCAN height, length and mass. That leaves out the entropy and the number of equivalent hops, which can add two or more decades, and an error of 0.1 eV is 0.75 decades at 400 °C.", "one pair's passages over the highest saddle": {"100 °C": {"r²SCAN": -42.4, "PBEsol": -37.4, "RPBE": -36.3, "optB86b-vdW": -35.5}, "400 °C": {"r²SCAN": -17.9, "PBEsol": -15.1, "RPBE": -14.5, "optB86b-vdW": -14.0}, "800 °C": {"r²SCAN": -6.5, "PBEsol": -4.8, "RPBE": -4.4, "optB86b-vdW": -4.1}}}, "the lowest form, in r²SCAN": {"form": "The guest is on a site of Ti, 0.12 Å from its centre. Empty or shared site: Ru (2.5 Å from the guest). An atom of Ti (2.8 Å from the guest) stands on a site of Ru.", "guest's nearest atoms' distances, Å": {"Ru": [2.64, 2.64, 2.64, 2.7, 2.7, 2.7], "Ti": [2.77, 3.0, 3.0, 3.0, 3.16, 3.16, 3.16]}, "guest's Bader charge, e": 0.93, "guest's Bader volume, Å³": 15.4, "guest's moment, μB": 0.12, "relaxation volume, Å³": 2.9, "atoms around the guest (x y z from it, Å)": "Ru 1.48 -1.48 1.61; Ru 1.48 1.61 -1.48; Ru -1.61 -1.48 -1.48; Ru 1.47 1.60 1.60; Ru -1.60 1.60 -1.47; Ru -1.60 -1.47 1.60; Ti -1.60 1.60 1.60; Ti -0.03 0.03 -3.00; Ti 3.00 0.03 0.03; Ti -0.03 -3.00 0.03; Ti -0.05 0.05 3.16; Ti -0.05 3.16 0.05; Ti -3.16 0.05 0.05"}, "the highest saddle, in r²SCAN": {"on a hop in which": "an atom of Ru moves 3.1 Å", "that atom's nearest atoms' distances, Å": {"Ti": [2.32, 2.33, 2.38, 2.38]}, "guest's nearest atoms' distances, Å": {"Ti": [2.67, 2.67, 2.68, 2.68, 2.69, 2.69, 2.73, 2.73], "Ru": [3.02, 3.13, 3.14, 3.14, 3.14, 3.23]}, "guest's Bader charge, e": -0.48, "guest's Bader volume, Å³": 19.3, "guest's moment, μB": 0.0, "relaxation volume, Å³": 6.4, "atoms around the guest (x y z from it, Å)": "Ti -1.56 1.52 1.54; Ti -1.56 -1.52 1.54; Ti 1.47 -1.55 -1.62; Ti 1.47 1.55 -1.62; Ti 1.50 1.77 1.36; Ti 1.50 -1.77 1.36; Ti -1.61 -1.54 -1.58; Ti -1.61 1.54 -1.58; Ru 3.02 0.00 -0.04; Ru -0.09 0.00 -3.13; Ru -0.08 3.13 -0.07; Ru -0.08 -3.13 -0.07; Ru -3.14 0.00 -0.04; Ru 1.47 0.00 2.87"}, "path": {"about": "Energies here are r²SCAN's with the quicker settings, over form A, which is the lowest with the final ones. These hops can be repeated without end, and each round advances the guest by 2.17 Å along [0 1 1] on average.", "forms": {"A": {"energy, eV": 0.0, "form": "The guest is on a site of Ti, 0.12 Å from its centre. Empty or shared site: Ru (2.5 Å from the guest). An atom of Ti (2.8 Å from the guest) stands on a site of Ru."}, "B": {"energy, eV": 0.01, "form": "The guest is on a site of Ti, 0.1 Å from its centre. Empty or shared site: Ru (2.6 Å from the guest). An atom of Ti (2.7 Å from the guest) stands on a site of Ru."}, "C": {"energy, eV": 0.1, "form": "The guest is on a site of Ru, 0.02 Å from its centre. Empty site: Ru (4.3 Å from the guest)."}, "D": {"energy, eV": 0.45, "form": "The guest is on a site of Ru, 0.0 Å from its centre. Empty site: Ru (3.1 Å from the guest)."}}, "hops": [{"from": "B", "to": "C", "in which": "an atom of Ti moves 2.59 Å and the guest moves 2.54 Å", "top, eV": 2.14}, {"from": "C", "to": "D", "in which": "an atom of Ru moves 3.1 Å", "top, eV": 4.07}, {"from": "D", "to": "C", "in which": "an atom of Ru moves 3.1 Å", "top, eV": 4.07}, {"from": "C", "to": "B", "in which": "an atom of Ti moves 2.59 Å and the guest moves 2.54 Å", "top, eV": 2.14}, {"from": "B", "to": "B", "in which": "an atom of Ti moves 2.59 Å and an atom of Ti moves 2.59 Å", "top, eV": 2.18}]}, "notes_on_the_results": {"doubts": ["A host atom's hop limits the path, and atoms can take wrong sites well under its top. Cycles with two host atoms on wrong sites weren't tried, so the barrier is an upper bound.", "The host's atoms are arranged otherwise in the lowest pair than round the lone vacancy. The other methods take r²SCAN's choice for each, which may itself make their binding energies differ."]}, "run_times": ["r²SCAN relaxation of the perfect supercell, in our DFT code (108 atoms): 68 s on 16 vCPUs (AMD EPYC).", "r²SCAN single points at the full cutoff, on the fine mesh with a search for lower electronic states, and on the coarse mesh, in our DFT code, 2 runs (107 to 108 atoms): 961 to 1,206 s each on 16 vCPUs (AMD EPYC).", "single points in PBEsol, RPBE, optB86b-vdW, in our DFT code, 2 runs (107 to 108 atoms): 183 to 217 s each on 8 vCPUs (AMD EPYC).", "relaxations of a reference crystal or molecule in each functional, in our DFT code, 8 runs (1 to 2 atoms): 5 to 13 s each on 8 vCPUs (AMD EPYC).", "a search for forms and paths with the learned potential PET-OMat-S 1.0, which only proposes structures (107 atoms): 393 s on 8 vCPUs (AMD EPYC).", "a stretch of the search for the lowest path, which is many r²SCAN relaxations and elastic bands, in our DFT code (107 atoms): 573 s on one H100.", "r²SCAN single points at the full cutoff, on the fine mesh with a search for lower electronic states, and on the coarse mesh, in our DFT code, 7 runs (107 to 108 atoms): 33 to 50 s each on one H100.", "single points in PBEsol, RPBE, optB86b-vdW, in our DFT code, 2 runs (107 to 108 atoms): 18 to 122 s each on one H100.", "a search for single sites' forms with the learned potential PET-OMat-S 1.0, which only proposes structures, 2 runs (107 to 108 atoms): 32 to 382 s each on 4 vCPUs (AMD EPYC, Intel Xeon).", "r²SCAN relaxations of one site, in our DFT code, 2 runs (107 to 108 atoms): 60 to 241 s each on 8 vCPUs (AMD EPYC, AMD EPYC 9755)."]}